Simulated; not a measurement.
{"material": "amorphous Ti₀.₆Sn₀.₄O₂ on GaN", "family": "amorphous insulators on GaN and silicon carbide", "design": {"channel": "GaN", "host": "Ti", "guest": "Sn", "share": 0.4, "nitrogen": 0}, "what": "one periodic stack of amorphous Ti₀.₆Sn₀.₄O₂ and GaN(0001), with two interfaces", "formula": "Ga120Sn15Ti22H18N120O83", "method": "Quenched from the melt with the learned potential PET-MAD, and partly relaxed in r²SCAN with the channel's inner planes held. The barriers use this stack's line-up, HSE06 edges for the channel, and dielectric-dependent PBE0 edges for the vibrating glass. The channel is two mirrored halves, whose backs are capped with hydrogen and face each other across a gap.", "check_against_measurements": {"summary": "Barriers for holes were compared with 18 photoemission values from three groups, mostly of simple oxides on GaN. A change of insulator within one group's values was 0.63 eV off, against 1.03 eV for predicting no change, but among the metal oxides alone it was hardly better than predicting no change. Barriers for electrons failed the same check (1.6 eV off, no better than no change), and oxynitrides, the interface's own dipole and the other properties are unchecked.", "properties": {"barrier for holes": {"bar": "missed, with an error in a change of 0.63 eV, where 0.5 was allowed and predicting no change gives 1.03", "least_change_taken_as_resolved": "0.65 eV"}}, "failed": {"barrier for electrons": "an error in a change of 1.63 eV, against a bar of 0.50 and 1.60 for predicting no change"}}, "known_limit": "Against 12 measured cases on GaN and SiC, ten of this method's conduction edges were within about 0.8 eV, as often high as low. MgO's was about 3 eV too low, and that of an oxide of Al and Ti 1.5 eV too high. So a change in the barrier for electrons between insulators was no better than predicting none.", "caveats": ["By our own rule, a cell is partly crystallised if its cations' strongest Bragg peak is over half a perfect crystal's. Glassy ones have 0.15 to 0.4 of it, and some lie between.", "The hybrid's gaps of these glasses can miss those of real films by about 2 eV either way. Silica's is 9.9 eV against a measured 8.9 (Afanas'ev and Stesmans, 2000), and MgO's barriers on GaN are 2.3 eV for holes and 0.1 for electrons, against a measured 1.2 and 2.8 (Supardan and colleagues, 2019)."], "against_photoemission": "This very pair wasn't compared. In the check's TiO₂ on GaN, the insulator's conduction edge over the channel's valence edge is 0.53 eV above one group's measured value, and the barrier for holes is 0.34 eV above one group's measured value. This design may miss by another amount.", "quench_ps": 13.8, "partly_crystallised": false, "strongest_bragg_peak_of_the_cations": 0.336, "barriers_ev": {"electrons": 0.336, "holes": 1.183}, "r2scan_gap_at_one_k_point_ev": 2.182, "largest_force_left_ev_angstrom": 0.082, "structure_from_learned_potential": {"lattice_angstrom": [[9.567, 5.524, 0.0], [-9.567, 5.524, 0.0], [0.0, 0.0, 46.074]], "sites_fractional": [["Ga", 0.0011, 0.5035, 0.6082], ["Ga", 0.172, 0.8419, 0.6105], ["Ga", 0.9992, 0.9966, 0.6085], ["Ga", 0.1678, 0.335, 0.6095], ["Ga", 0.3343, 0.6689, 0.6094], ["Ga", 0.336, 0.1719, 0.6085], ["Ga", 0.5021, 0.5033, 0.6082], ["Ga", 0.6632, 0.829, 0.6079], ["Ga", 0.5133, 0.0057, 0.6098], ["Ga", 0.6675, 0.3313, 0.6082], ["Ga", 0.8349, 0.6675, 0.6075], ["Ga", 0.8371, 0.1687, 0.6079], ["N", 0.1687, 0.6728, 0.5961], ["N", 0.3432, 0.0061, 0.5965], ["N", 0.1648, 0.1663, 0.5954], ["N", 0.3326, 0.5009, 0.5948], ["N", 0.5003, 0.8346, 0.5947], ["N", 0.5024, 0.3363, 0.5948], ["N", 0.6684, 0.667, 0.5941], ["N", 0.8317, 0.9979, 0.5952], ["N", 0.674, 0.1708, 0.5935], ["N", 0.8333, 0.4999, 0.5944], ["N", 0.0033, 0.8338, 0.5944], ["N", 0.0038, 0.3371, 0.5949], ["Ga", 0.1672, 0.668, 0.5532], ["Ga", 0.335, 0.0006, 0.5534], ["Ga", 0.1661, 0.1667, 0.5528], ["Ga", 0.333, 0.5001, 0.5527], ["Ga", 0.4999, 0.8337, 0.5527], ["Ga", 0.5005, 0.3339, 0.5526], ["Ga", 0.6669, 0.6666, 0.5522], ["Ga", 0.833, 0.9996, 0.5527], ["Ga", 0.6675, 0.1671, 0.552], ["Ga", 0.8331, 0.4996, 0.5525], ["Ga", 0.0007, 0.8333, 0.5525], ["Ga", 0.0007, 0.3338, 0.5526], ["N", 0.0, 0.5, 0.5387], ["N", 0.1667, 0.8333, 0.5387], ["N", 0.0, 0.0, 0.5387], ["N", 0.1667, 0.3333, 0.5387], ["N", 0.3333, 0.6667, 0.5387], ["N", 0.3333, 0.1667, 0.5387], ["N", 0.5, 0.5, 0.5387], ["N", 0.6667, 0.8333, 0.5387], ["N", 0.5, 0.0, 0.5387], ["N", 0.6667, 0.3333, 0.5387], ["N", 0.8333, 0.6667, 0.5387], ["N", 0.8333, 0.1667, 0.5387], ["Ga", 0.0, 0.5, 0.4962], ["Ga", 0.1667, 0.8333, 0.4962], ["Ga", 0.0, 0.0, 0.4962], ["Ga", 0.1667, 0.3333, 0.4962], ["Ga", 0.3333, 0.6667, 0.4962], ["Ga", 0.3333, 0.1667, 0.4962], ["Ga", 0.5, 0.5, 0.4962], ["Ga", 0.6667, 0.8333, 0.4962], ["Ga", 0.5, 0.0, 0.4962], ["Ga", 0.6667, 0.3333, 0.4962], ["Ga", 0.8333, 0.6667, 0.4962], ["Ga", 0.8333, 0.1667, 0.4962], ["N", 0.1667, 0.6667, 0.4823], ["N", 0.3333, 1.0, 0.4823], ["N", 0.1667, 0.1667, 0.4823], ["N", 0.3333, 0.5, 0.4823], ["N", 0.5, 0.8333, 0.4823], ["N", 0.5, 0.3333, 0.4823], ["N", 0.6667, 0.6667, 0.4823], ["N", 0.8333, 1.0, 0.4823], ["N", 0.6667, 0.1667, 0.4823], ["N", 0.8333, 0.5, 0.4823], ["N", 0.0, 0.8333, 0.4823], ["N", 1.0, 0.3333, 0.4823], ["Ga", 0.1667, 0.6667, 0.4399], ["Ga", 0.3333, 1.0, 0.4399], ["Ga", 0.1667, 0.1667, 0.4399], ["Ga", 0.3333, 0.5, 0.4399], ["Ga", 0.5, 0.8333, 0.4399], ["Ga", 0.5, 0.3333, 0.4399], ["Ga", 0.6667, 0.6667, 0.4399], ["Ga", 0.8333, 1.0, 0.4399], ["Ga", 0.6667, 0.1667, 0.4399], ["Ga", 0.8333, 0.5, 0.4399], ["Ga", 0.0, 0.8333, 0.4399], ["Ga", 1.0, 0.3333, 0.4399], ["N", 0.0, 0.5, 0.426], ["N", 0.1667, 0.8333, 0.426], ["N", 0.0, 0.0, 0.426], ["N", 0.1667, 0.3333, 0.426], ["N", 0.3333, 0.6667, 0.426], ["N", 0.3333, 0.1667, 0.426], ["N", 0.5, 0.5, 0.426], ["N", 0.6667, 0.8333, 0.426], ["N", 0.5, 0.0, 0.426], ["N", 0.6667, 0.3333, 0.426], ["N", 0.8333, 0.6667, 0.426], ["N", 0.8333, 0.1667, 0.426], ["Ga", 0.0, 0.5, 0.3835], ["Ga", 0.1667, 0.8333, 0.3835], ["Ga", 0.0, 0.0, 0.3835], ["Ga", 0.1667, 0.3333, 0.3835], ["Ga", 0.3333, 0.6667, 0.3835], ["Ga", 0.3333, 0.1667, 0.3835], ["Ga", 0.5, 0.5, 0.3835], ["Ga", 0.6667, 0.8333, 0.3835], ["Ga", 0.5, 0.0, 0.3835], ["Ga", 0.6667, 0.3333, 0.3835], ["Ga", 0.8333, 0.6667, 0.3835], ["Ga", 0.8333, 0.1667, 0.3835], ["N", 0.1667, 0.6667, 0.3696], ["N", 0.3333, 1.0, 0.3696], ["N", 0.1667, 0.1667, 0.3696], ["N", 0.3333, 0.5, 0.3696], ["N", 0.5, 0.8333, 0.3696], ["N", 0.5, 0.3333, 0.3696], ["N", 0.6667, 0.6667, 0.3696], ["N", 0.8333, 1.0, 0.3696], ["N", 0.6667, 0.1667, 0.3696], ["N", 0.8333, 0.5, 0.3696], ["N", 0.0, 0.8333, 0.3696], ["N", 1.0, 0.3333, 0.3696], ["H", 0.3333, 1.0, 0.3475], ["H", 0.1667, 0.1667, 0.3475], ["H", 0.3333, 0.5, 0.3475], ["H", 0.5, 0.8333, 0.3475], ["H", 0.6667, 0.6667, 0.3475], ["H", 0.6667, 0.1667, 0.3475], ["H", 0.8333, 0.5, 0.3475], ["H", 0.0, 0.8333, 0.3475], ["H", 1.0, 0.3333, 0.3475], ["Ga", 0.0021, 0.4914, 0.9982], ["Ga", 0.1603, 0.8256, 0.0023], ["Ga", 0.9958, 0.9917, 0.0007], ["Ga", 0.165, 0.3238, 0.9998], ["Ga", 0.3324, 0.6609, 0.001], ["Ga", 0.3291, 0.1621, 0.0013], ["Ga", 0.5038, 0.4993, 0.9973], ["Ga", 0.6656, 0.8264, 0.9985], ["Ga", 0.4978, 0.9952, 0.0012], ["Ga", 0.6684, 0.3298, 0.0001], ["Ga", 0.8327, 0.66, 0.0015], ["Ga", 0.8327, 0.1607, 0.0], ["N", 0.1637, 0.6592, 0.0143], ["N", 0.3306, 0.9956, 0.0144], ["N", 0.1633, 0.1583, 0.0147], ["N", 0.3327, 0.4932, 0.0126], ["N", 0.5, 0.83, 0.014], ["N", 0.4988, 0.3297, 0.0131], ["N", 0.6667, 0.6617, 0.0143], ["N", 0.8313, 0.9939, 0.0136], ["N", 0.6652, 0.1603, 0.0138], ["N", 0.8363, 0.4935, 0.0135], ["N", 0.9973, 0.8286, 0.0153], ["N", 0.0002, 0.3266, 0.0145], ["Ga", 0.1658, 0.6648, 0.0564], ["Ga", 0.3332, 0.9998, 0.0567], ["Ga", 0.166, 0.1657, 0.0567], ["Ga", 0.3336, 0.4987, 0.0556], ["Ga", 0.5007, 0.8331, 0.0562], ["Ga", 0.5002, 0.3338, 0.0557], ["Ga", 0.6663, 0.6661, 0.056], ["Ga", 0.8328, 0.9991, 0.0559], ["Ga", 0.6669, 0.166, 0.0562], ["Ga", 0.8344, 0.499, 0.056], ["Ga", 0.9996, 0.833, 0.057], ["Ga", 0.0003, 0.3328, 0.0561], ["N", 0.0, 0.5, 0.0703], ["N", 0.1667, 0.8333, 0.0703], ["N", 0.0, 0.0, 0.0703], ["N", 0.1667, 0.3333, 0.0703], ["N", 0.3333, 0.6667, 0.0703], ["N", 0.3333, 0.1667, 0.0703], ["N", 0.5, 0.5, 0.0703], ["N", 0.6667, 0.8333, 0.0703], ["N", 0.5, 0.0, 0.0703], ["N", 0.6667, 0.3333, 0.0703], ["N", 0.8333, 0.6667, 0.0703], ["N", 0.8333, 0.1667, 0.0703], ["Ga", 0.0, 0.5, 0.1127], ["Ga", 0.1667, 0.8333, 0.1127], ["Ga", 0.0, 0.0, 0.1127], ["Ga", 0.1667, 0.3333, 0.1127], ["Ga", 0.3333, 0.6667, 0.1127], ["Ga", 0.3333, 0.1667, 0.1127], ["Ga", 0.5, 0.5, 0.1127], ["Ga", 0.6667, 0.8333, 0.1127], ["Ga", 0.5, 0.0, 0.1127], ["Ga", 0.6667, 0.3333, 0.1127], ["Ga", 0.8333, 0.6667, 0.1127], ["Ga", 0.8333, 0.1667, 0.1127], ["N", 0.1667, 0.6667, 0.1266], ["N", 0.3333, 1.0, 0.1266], ["N", 0.1667, 0.1667, 0.1266], ["N", 0.3333, 0.5, 0.1266], ["N", 0.5, 0.8333, 0.1266], ["N", 0.5, 0.3333, 0.1266], ["N", 0.6667, 0.6667, 0.1266], ["N", 0.8333, 1.0, 0.1266], ["N", 0.6667, 0.1667, 0.1266], ["N", 0.8333, 0.5, 0.1266], ["N", 0.0, 0.8333, 0.1266], ["N", 1.0, 0.3333, 0.1266], ["Ga", 0.1667, 0.6667, 0.1691], ["Ga", 0.3333, 1.0, 0.1691], ["Ga", 0.1667, 0.1667, 0.1691], ["Ga", 0.3333, 0.5, 0.1691], ["Ga", 0.5, 0.8333, 0.1691], ["Ga", 0.5, 0.3333, 0.1691], ["Ga", 0.6667, 0.6667, 0.1691], ["Ga", 0.8333, 1.0, 0.1691], ["Ga", 0.6667, 0.1667, 0.1691], ["Ga", 0.8333, 0.5, 0.1691], ["Ga", 0.0, 0.8333, 0.1691], ["Ga", 1.0, 0.3333, 0.1691], ["N", 0.0, 0.5, 0.183], ["N", 0.1667, 0.8333, 0.183], ["N", 0.0, 0.0, 0.183], ["N", 0.1667, 0.3333, 0.183], ["N", 0.3333, 0.6667, 0.183], ["N", 0.3333, 0.1667, 0.183], ["N", 0.5, 0.5, 0.183], ["N", 0.6667, 0.8333, 0.183], ["N", 0.5, 0.0, 0.183], ["N", 0.6667, 0.3333, 0.183], ["N", 0.8333, 0.6667, 0.183], ["N", 0.8333, 0.1667, 0.183], ["Ga", 0.0, 0.5, 0.2255], ["Ga", 0.1667, 0.8333, 0.2255], ["Ga", 0.0, 0.0, 0.2255], ["Ga", 0.1667, 0.3333, 0.2255], ["Ga", 0.3333, 0.6667, 0.2255], ["Ga", 0.3333, 0.1667, 0.2255], ["Ga", 0.5, 0.5, 0.2255], ["Ga", 0.6667, 0.8333, 0.2255], ["Ga", 0.5, 0.0, 0.2255], ["Ga", 0.6667, 0.3333, 0.2255], ["Ga", 0.8333, 0.6667, 0.2255], ["Ga", 0.8333, 0.1667, 0.2255], ["N", 0.1667, 0.6667, 0.2394], ["N", 0.3333, 1.0, 0.2394], ["N", 0.1667, 0.1667, 0.2394], ["N", 0.3333, 0.5, 0.2394], ["N", 0.5, 0.8333, 0.2394], ["N", 0.5, 0.3333, 0.2394], ["N", 0.6667, 0.6667, 0.2394], ["N", 0.8333, 1.0, 0.2394], ["N", 0.6667, 0.1667, 0.2394], ["N", 0.8333, 0.5, 0.2394], ["N", 0.0, 0.8333, 0.2394], ["N", 1.0, 0.3333, 0.2394], ["H", 0.3333, 1.0, 0.2615], ["H", 0.1667, 0.1667, 0.2615], ["H", 0.3333, 0.5, 0.2615], ["H", 0.5, 0.8333, 0.2615], ["H", 0.6667, 0.6667, 0.2615], ["H", 0.6667, 0.1667, 0.2615], ["H", 0.8333, 0.5, 0.2615], ["H", 0.0, 0.8333, 0.2615], ["H", 1.0, 0.3333, 0.2615], ["Ti", 0.3991, 0.5379, 0.8846], ["Ti", 0.2961, 0.7968, 0.7804], ["Sn", 0.4835, 0.0775, 0.8327], ["O", 0.1401, 0.9678, 0.9137], ["O", 0.4612, 0.9956, 0.9597], ["Sn", 0.004, 0.349, 0.6717], ["O", 0.0866, 0.6559, 0.858], ["O", 0.2906, 0.0455, 0.7508], ["Sn", 0.3613, 0.3537, 0.8251], ["O", 0.0321, 0.4096, 0.8598], ["O", 0.6301, 0.43, 0.6964], ["O", 0.2931, 0.2129, 0.7021], ["O", 0.5991, 0.0155, 0.9041], ["O", 0.6908, 0.5033, 0.8443], ["O", 0.4857, 0.5675, 0.8438], ["O", 0.0272, 0.4566, 0.9595], ["O", 0.9302, 0.0309, 0.8011], ["O", 0.4941, 0.5187, 0.6476], ["O", 0.221, 0.4623, 0.9013], ["O", 0.1712, 0.8887, 0.649], ["O", 0.2354, 0.2099, 0.7945], ["Ti", 0.464, 0.859, 0.8856], ["O", 0.8527, 0.1681, 0.9603], ["O", 0.1436, 0.9402, 0.7016], ["O", 0.6561, 0.8112, 0.6485], ["O", 0.8266, 0.0602, 0.869], ["O", 0.6018, 0.5991, 0.7399], ["O", 0.3826, 0.5274, 0.6956], ["O", 0.9145, 0.3051, 0.9051], ["O", 0.294, 0.3469, 0.8673], ["O", 0.7449, 0.9439, 0.7474], ["Ti", 0.6355, 0.1525, 0.6776], ["Ti", 0.1574, 0.4244, 0.7461], ["O", 0.5415, 0.5033, 0.8984], ["Ti", 0.2798, 0.0506, 0.6777], ["O", 0.0234, 0.6876, 0.9082], ["Ti", 0.6051, 0.9491, 0.7282], ["Ti", 0.9091, 0.9499, 0.7395], ["O", 0.1725, 0.3491, 0.6506], ["Sn", 0.4532, 0.5737, 0.7663], ["O", 0.8348, 0.6692, 0.8003], ["Ti", 0.3079, 0.8178, 0.9467], ["O", 0.6687, 0.3156, 0.6479], ["O", 0.9669, 0.9597, 0.6481], ["Sn", 0.1503, 0.8509, 0.8782], ["O", 0.819, 0.768, 0.9145], ["Sn", 0.186, 0.5667, 0.8372], ["O", 0.4459, 0.0728, 0.6843], ["O", 0.6099, 0.1238, 0.7273], ["O", 0.4487, 0.246, 0.8425], ["Sn", 0.4983, 0.182, 0.9424], ["O", 0.3585, 0.6718, 0.8629], ["O", 0.3357, 0.6891, 0.9616], ["Sn", 0.9869, 0.8118, 0.6757], ["Sn", 0.627, 0.6725, 0.9324], ["Sn", 0.811, 0.9774, 0.6678], ["O", 0.8208, 0.3197, 0.6889], ["Ti", 0.7521, 0.1513, 0.8845], ["O", 0.4889, 0.2931, 0.7498], ["Ti", 0.9999, 0.2987, 0.9423], ["O", 0.6683, 0.315, 0.9606], ["O", 0.7289, 0.0554, 0.6943], ["O", 0.8728, 0.894, 0.6997], ["O", 0.0353, 0.3197, 0.7738], ["O", 0.4732, 0.2104, 0.9026], ["Sn", 0.9094, 0.9696, 0.8431], ["Ti", 0.9633, 0.7854, 0.9351], ["Ti", 0.9279, 0.6653, 0.7685], ["O", 0.8931, 0.169, 0.647], ["O", 0.9385, 0.8154, 0.751], ["Ti", 0.1087, 0.2966, 0.8788], ["O", 0.3322, 0.712, 0.8112], ["O", 0.5995, 0.0422, 0.6458], ["O", 0.2225, 0.4262, 0.8155], ["O", 0.1062, 0.6968, 0.7751], ["O", 0.0671, 0.1776, 0.9104], ["Ti", 0.0716, 0.2127, 0.8005], ["O", 0.5128, 0.7243, 0.9039], ["O", 0.1411, 0.2692, 0.9607], ["O", 0.0357, 0.9007, 0.8536], ["O", 0.5651, 0.7306, 0.7944], ["O", 0.6556, 0.206, 0.8601], ["O", 0.6666, 0.8247, 0.9597], ["O", 0.8027, 0.5025, 0.7513], ["O", 0.3516, 0.9474, 0.864], ["Ti", 0.6339, 0.4552, 0.735], ["O", 0.9874, 0.4923, 0.6482], ["Ti", 0.1436, 0.1067, 0.9375], ["O", 0.3022, 0.8124, 0.9076], ["Sn", 0.5929, 0.3643, 0.8756], ["O", 0.9409, 0.6414, 0.6976], ["O", 0.5224, 0.805, 0.7023], ["Ti", 0.6763, 0.616, 0.8204], ["O", 0.7186, 0.792, 0.8398], ["O", 0.3192, 0.1593, 0.9594], ["O", 0.0105, 0.9706, 0.9599], ["O", 0.5225, 0.5085, 0.9581], ["O", 0.5512, 0.9205, 0.8469], ["Sn", 0.8053, 0.4847, 0.673], ["Ti", 0.2647, 0.1886, 0.7441], ["O", 0.5977, 0.1672, 0.7975], ["Ti", 0.4769, 0.6811, 0.6725], ["O", 0.8405, 0.6567, 0.6473], ["Sn", 0.4903, 0.1117, 0.7614], ["O", 0.3, 0.3829, 0.7494], ["O", 0.0716, 0.1168, 0.7438], ["O", 0.8601, 0.667, 0.9624], ["O", 0.3241, 0.1965, 0.6479], ["O", 0.3387, 0.9509, 0.8015], ["O", 0.1556, 0.814, 0.9619], ["O", 0.4526, 0.9007, 0.7558], ["O", 0.7957, 0.4499, 0.89], ["O", 0.3528, 0.6858, 0.6487], ["Sn", 0.3485, 0.3645, 0.6725], ["O", 0.5149, 0.473, 0.796], ["Ti", 0.9704, 0.5088, 0.8895], ["Ti", 0.5196, 0.7506, 0.8311], ["O", 0.063, 0.1873, 0.8432], ["O", 0.0899, 0.3842, 0.7098], ["O", 0.2931, 0.609, 0.7572]]}, "structure_after_r2scan": {"lattice_angstrom": [[9.567, 5.524, 0.0], [-9.567, 5.524, 0.0], [0.0, 0.0, 46.074]], "sites_fractional": [["Ga", 0.0003, 0.506, 0.608], ["Ga", 0.1715, 0.8444, 0.6107], ["Ga", 0.9983, 0.9989, 0.6084], ["Ga", 0.1669, 0.3372, 0.6091], ["Ga", 0.3335, 0.671, 0.6096], ["Ga", 0.3345, 0.1739, 0.6085], ["Ga", 0.5015, 0.5054, 0.6084], ["Ga", 0.6621, 0.8306, 0.608], ["Ga", 0.5112, 0.0073, 0.6094], ["Ga", 0.6668, 0.3337, 0.6086], ["Ga", 0.8346, 0.6696, 0.6076], ["Ga", 0.837, 0.1711, 0.6074], ["N", 0.1682, 0.675, 0.5962], ["N", 0.3417, 0.0082, 0.5965], ["N", 0.1638, 0.1683, 0.5953], ["N", 0.3322, 0.5033, 0.5949], ["N", 0.4998, 0.8364, 0.5948], ["N", 0.5017, 0.3382, 0.595], ["N", 0.668, 0.6691, 0.5943], ["N", 0.8308, 0.9998, 0.5952], ["N", 0.6733, 0.1729, 0.5937], ["N", 0.8324, 0.5017, 0.5945], ["N", 0.003, 0.8362, 0.5945], ["N", 0.0031, 0.3393, 0.5948], ["Ga", 0.1673, 0.6684, 0.5533], ["Ga", 0.3347, 0.0009, 0.5534], ["Ga", 0.1661, 0.167, 0.5528], ["Ga", 0.333, 0.5005, 0.5528], ["Ga", 0.4998, 0.8338, 0.5527], ["Ga", 0.5006, 0.3342, 0.5527], ["Ga", 0.6668, 0.6668, 0.5523], ["Ga", 0.8328, 0.9996, 0.5526], ["Ga", 0.6674, 0.1675, 0.5521], ["Ga", 0.8329, 0.4998, 0.5525], ["Ga", 0.0008, 0.8336, 0.5526], ["Ga", 0.0008, 0.3343, 0.5525], ["N", 0.0, 0.5, 0.5387], ["N", 0.1667, 0.8333, 0.5387], ["N", 0.0, 0.0, 0.5387], ["N", 0.1667, 0.3333, 0.5387], ["N", 0.3333, 0.6667, 0.5387], ["N", 0.3333, 0.1667, 0.5387], ["N", 0.5, 0.5, 0.5387], ["N", 0.6667, 0.8333, 0.5387], ["N", 0.5, 0.0, 0.5387], ["N", 0.6667, 0.3333, 0.5387], ["N", 0.8333, 0.6667, 0.5387], ["N", 0.8333, 0.1667, 0.5387], ["Ga", 0.0, 0.5, 0.4962], ["Ga", 0.1667, 0.8333, 0.4962], ["Ga", 0.0, 0.0, 0.4962], ["Ga", 0.1667, 0.3333, 0.4962], ["Ga", 0.3333, 0.6667, 0.4962], ["Ga", 0.3333, 0.1667, 0.4962], ["Ga", 0.5, 0.5, 0.4962], ["Ga", 0.6667, 0.8333, 0.4962], ["Ga", 0.5, 0.0, 0.4962], ["Ga", 0.6667, 0.3333, 0.4962], ["Ga", 0.8333, 0.6667, 0.4962], ["Ga", 0.8333, 0.1667, 0.4962], ["N", 0.1667, 0.6667, 0.4823], ["N", 0.3333, 1.0, 0.4823], ["N", 0.1667, 0.1667, 0.4823], ["N", 0.3333, 0.5, 0.4823], ["N", 0.5, 0.8333, 0.4823], ["N", 0.5, 0.3333, 0.4823], ["N", 0.6667, 0.6667, 0.4823], ["N", 0.8333, 1.0, 0.4823], ["N", 0.6667, 0.1667, 0.4823], ["N", 0.8333, 0.5, 0.4823], ["N", 0.0, 0.8333, 0.4823], ["N", 1.0, 0.3333, 0.4823], ["Ga", 0.1667, 0.6667, 0.4399], ["Ga", 0.3333, 1.0, 0.4399], ["Ga", 0.1667, 0.1667, 0.4399], ["Ga", 0.3333, 0.5, 0.4399], ["Ga", 0.5, 0.8333, 0.4399], ["Ga", 0.5, 0.3333, 0.4399], ["Ga", 0.6667, 0.6667, 0.4399], ["Ga", 0.8333, 1.0, 0.4399], ["Ga", 0.6667, 0.1667, 0.4399], ["Ga", 0.8333, 0.5, 0.4399], ["Ga", 0.0, 0.8333, 0.4399], ["Ga", 1.0, 0.3333, 0.4399], ["N", 0.0, 0.5, 0.426], ["N", 0.1667, 0.8333, 0.426], ["N", 0.0, 0.0, 0.426], ["N", 0.1667, 0.3333, 0.426], ["N", 0.3333, 0.6667, 0.426], ["N", 0.3333, 0.1667, 0.426], ["N", 0.5, 0.5, 0.426], ["N", 0.6667, 0.8333, 0.426], ["N", 0.5, 0.0, 0.426], ["N", 0.6667, 0.3333, 0.426], ["N", 0.8333, 0.6667, 0.426], ["N", 0.8333, 0.1667, 0.426], ["Ga", 0.0, 0.5, 0.3835], ["Ga", 0.1667, 0.8333, 0.3835], ["Ga", 0.0, 0.0, 0.3835], ["Ga", 0.1667, 0.3333, 0.3835], ["Ga", 0.3333, 0.6667, 0.3835], ["Ga", 0.3333, 0.1667, 0.3835], ["Ga", 0.5, 0.5, 0.3835], ["Ga", 0.6667, 0.8333, 0.3835], ["Ga", 0.5, 0.0, 0.3835], ["Ga", 0.6667, 0.3333, 0.3835], ["Ga", 0.8333, 0.6667, 0.3835], ["Ga", 0.8333, 0.1667, 0.3835], ["N", 0.1667, 0.6667, 0.3696], ["N", 0.3333, 1.0, 0.3696], ["N", 0.1667, 0.1667, 0.3696], ["N", 0.3333, 0.5, 0.3696], ["N", 0.5, 0.8333, 0.3696], ["N", 0.5, 0.3333, 0.3696], ["N", 0.6667, 0.6667, 0.3696], ["N", 0.8333, 1.0, 0.3696], ["N", 0.6667, 0.1667, 0.3696], ["N", 0.8333, 0.5, 0.3696], ["N", 0.0, 0.8333, 0.3696], ["N", 1.0, 0.3333, 0.3696], ["H", 0.3333, 1.0, 0.3475], ["H", 0.1667, 0.1667, 0.3475], ["H", 0.3333, 0.5, 0.3475], ["H", 0.5, 0.8333, 0.3475], ["H", 0.6667, 0.6667, 0.3475], ["H", 0.6667, 0.1667, 0.3475], ["H", 0.8333, 0.5, 0.3475], ["H", 0.0, 0.8333, 0.3475], ["H", 1.0, 0.3333, 0.3475], ["Ga", 0.0018, 0.4943, 0.999], ["Ga", 0.16, 0.8284, 0.0027], ["Ga", 0.9971, 0.9951, 0.0011], ["Ga", 0.1659, 0.3267, 0.0006], ["Ga", 0.3314, 0.6622, 0.0012], ["Ga", 0.3315, 0.1643, 0.0001], ["Ga", 0.504, 0.5033, 0.9972], ["Ga", 0.6653, 0.8297, 0.9991], ["Ga", 0.4963, 0.995, 0.0014], ["Ga", 0.665, 0.3285, 0.9984], ["Ga", 0.8318, 0.6626, 0.0014], ["Ga", 0.8326, 0.1628, 0.0001], ["N", 0.1636, 0.6619, 0.0147], ["N", 0.3304, 0.9977, 0.0145], ["N", 0.1655, 0.1606, 0.0145], ["N", 0.3331, 0.4956, 0.013], ["N", 0.4988, 0.8307, 0.0142], ["N", 0.4993, 0.3328, 0.0125], ["N", 0.6669, 0.665, 0.0144], ["N", 0.8323, 0.9969, 0.0138], ["N", 0.6646, 0.1614, 0.0135], ["N", 0.8333, 0.4939, 0.0127], ["N", 0.9966, 0.8305, 0.0154], ["N", 0.0001, 0.3287, 0.0146], ["Ga", 0.1659, 0.6653, 0.0566], ["Ga", 0.3332, 0.0003, 0.0566], ["Ga", 0.1667, 0.1659, 0.0566], ["Ga", 0.3338, 0.4992, 0.0558], ["Ga", 0.5004, 0.8332, 0.0564], ["Ga", 0.5003, 0.3341, 0.0553], ["Ga", 0.6663, 0.6665, 0.0561], ["Ga", 0.8329, 0.9995, 0.0561], ["Ga", 0.6668, 0.1663, 0.0561], ["Ga", 0.8336, 0.4988, 0.0556], ["Ga", 0.9993, 0.8332, 0.0571], ["Ga", 0.0002, 0.333, 0.0563], ["N", 0.0, 0.5, 0.0703], ["N", 0.1667, 0.8333, 0.0703], ["N", 0.0, 0.0, 0.0703], ["N", 0.1667, 0.3333, 0.0703], ["N", 0.3333, 0.6667, 0.0703], ["N", 0.3333, 0.1667, 0.0703], ["N", 0.5, 0.5, 0.0703], ["N", 0.6667, 0.8333, 0.0703], ["N", 0.5, 0.0, 0.0703], ["N", 0.6667, 0.3333, 0.0703], ["N", 0.8333, 0.6667, 0.0703], ["N", 0.8333, 0.1667, 0.0703], ["Ga", 0.0, 0.5, 0.1127], ["Ga", 0.1667, 0.8333, 0.1127], ["Ga", 0.0, 0.0, 0.1127], ["Ga", 0.1667, 0.3333, 0.1127], ["Ga", 0.3333, 0.6667, 0.1127], ["Ga", 0.3333, 0.1667, 0.1127], ["Ga", 0.5, 0.5, 0.1127], ["Ga", 0.6667, 0.8333, 0.1127], ["Ga", 0.5, 0.0, 0.1127], ["Ga", 0.6667, 0.3333, 0.1127], ["Ga", 0.8333, 0.6667, 0.1127], ["Ga", 0.8333, 0.1667, 0.1127], ["N", 0.1667, 0.6667, 0.1266], ["N", 0.3333, 1.0, 0.1266], ["N", 0.1667, 0.1667, 0.1266], ["N", 0.3333, 0.5, 0.1266], ["N", 0.5, 0.8333, 0.1266], ["N", 0.5, 0.3333, 0.1266], ["N", 0.6667, 0.6667, 0.1266], ["N", 0.8333, 1.0, 0.1266], ["N", 0.6667, 0.1667, 0.1266], ["N", 0.8333, 0.5, 0.1266], ["N", 0.0, 0.8333, 0.1266], ["N", 1.0, 0.3333, 0.1266], ["Ga", 0.1667, 0.6667, 0.1691], ["Ga", 0.3333, 1.0, 0.1691], ["Ga", 0.1667, 0.1667, 0.1691], ["Ga", 0.3333, 0.5, 0.1691], ["Ga", 0.5, 0.8333, 0.1691], ["Ga", 0.5, 0.3333, 0.1691], ["Ga", 0.6667, 0.6667, 0.1691], ["Ga", 0.8333, 1.0, 0.1691], ["Ga", 0.6667, 0.1667, 0.1691], ["Ga", 0.8333, 0.5, 0.1691], ["Ga", 0.0, 0.8333, 0.1691], ["Ga", 1.0, 0.3333, 0.1691], ["N", 0.0, 0.5, 0.183], ["N", 0.1667, 0.8333, 0.183], ["N", 0.0, 0.0, 0.183], ["N", 0.1667, 0.3333, 0.183], ["N", 0.3333, 0.6667, 0.183], ["N", 0.3333, 0.1667, 0.183], ["N", 0.5, 0.5, 0.183], ["N", 0.6667, 0.8333, 0.183], ["N", 0.5, 0.0, 0.183], ["N", 0.6667, 0.3333, 0.183], ["N", 0.8333, 0.6667, 0.183], ["N", 0.8333, 0.1667, 0.183], ["Ga", 0.0, 0.5, 0.2255], ["Ga", 0.1667, 0.8333, 0.2255], ["Ga", 0.0, 0.0, 0.2255], ["Ga", 0.1667, 0.3333, 0.2255], ["Ga", 0.3333, 0.6667, 0.2255], ["Ga", 0.3333, 0.1667, 0.2255], ["Ga", 0.5, 0.5, 0.2255], ["Ga", 0.6667, 0.8333, 0.2255], ["Ga", 0.5, 0.0, 0.2255], ["Ga", 0.6667, 0.3333, 0.2255], ["Ga", 0.8333, 0.6667, 0.2255], ["Ga", 0.8333, 0.1667, 0.2255], ["N", 0.1667, 0.6667, 0.2394], ["N", 0.3333, 1.0, 0.2394], ["N", 0.1667, 0.1667, 0.2394], ["N", 0.3333, 0.5, 0.2394], ["N", 0.5, 0.8333, 0.2394], ["N", 0.5, 0.3333, 0.2394], ["N", 0.6667, 0.6667, 0.2394], ["N", 0.8333, 1.0, 0.2394], ["N", 0.6667, 0.1667, 0.2394], ["N", 0.8333, 0.5, 0.2394], ["N", 0.0, 0.8333, 0.2394], ["N", 1.0, 0.3333, 0.2394], ["H", 0.3333, 1.0, 0.2615], ["H", 0.1667, 0.1667, 0.2615], ["H", 0.3333, 0.5, 0.2615], ["H", 0.5, 0.8333, 0.2615], ["H", 0.6667, 0.6667, 0.2615], ["H", 0.6667, 0.1667, 0.2615], ["H", 0.8333, 0.5, 0.2615], ["H", 0.0, 0.8333, 0.2615], ["H", 1.0, 0.3333, 0.2615], ["Ti", 0.3943, 0.5679, 0.8851], ["Ti", 0.2917, 0.8207, 0.7814], ["Sn", 0.476, 0.101, 0.8339], ["O", 0.1359, 0.9822, 0.9137], ["O", 0.449, 0.9832, 0.9605], ["Sn", 0.9997, 0.3521, 0.6714], ["O", 0.0791, 0.6809, 0.8574], ["O", 0.2939, 0.0621, 0.7523], ["Sn", 0.3532, 0.3754, 0.8261], ["O", 0.0314, 0.4401, 0.861], ["O", 0.6383, 0.4515, 0.6968], ["O", 0.2956, 0.2247, 0.7016], ["O", 0.5819, 0.0607, 0.9077], ["O", 0.6803, 0.5291, 0.8465], ["O", 0.4769, 0.5947, 0.8439], ["O", 0.0269, 0.4662, 0.9602], ["O", 0.9188, 0.0568, 0.8044], ["O", 0.4923, 0.524, 0.6477], ["O", 0.2221, 0.4918, 0.9031], ["O", 0.1728, 0.8948, 0.6494], ["O", 0.2207, 0.2254, 0.7982], ["Ti", 0.4584, 0.8838, 0.8864], ["O", 0.8577, 0.1769, 0.9604], ["O", 0.1419, 0.9559, 0.7014], ["O", 0.6512, 0.8158, 0.6489], ["O", 0.8031, 0.0735, 0.8728], ["O", 0.6013, 0.6158, 0.7407], ["O", 0.3818, 0.5355, 0.6959], ["O", 0.9205, 0.3263, 0.9054], ["O", 0.2913, 0.3772, 0.868], ["O", 0.7456, 0.9542, 0.7474], ["Ti", 0.6347, 0.1607, 0.6771], ["Ti", 0.1573, 0.4335, 0.7451], ["O", 0.5387, 0.5358, 0.8986], ["Ti", 0.2825, 0.0604, 0.6777], ["O", 0.0178, 0.7043, 0.9079], ["Ti", 0.6054, 0.9619, 0.729], ["Ti", 0.9089, 0.9593, 0.7383], ["O", 0.1675, 0.3505, 0.6504], ["Sn", 0.4506, 0.5895, 0.7666], ["O", 0.8286, 0.6904, 0.8019], ["Ti", 0.2954, 0.8107, 0.9471], ["O", 0.6688, 0.323, 0.6485], ["O", 0.9645, 0.9663, 0.6482], ["Sn", 0.1409, 0.8714, 0.8779], ["O", 0.8173, 0.7897, 0.9147], ["Sn", 0.1802, 0.5938, 0.8367], ["O", 0.4491, 0.0872, 0.6872], ["O", 0.6217, 0.1407, 0.7294], ["O", 0.4413, 0.2687, 0.8438], ["Sn", 0.4978, 0.1622, 0.938], ["O", 0.3506, 0.7001, 0.8635], ["O", 0.3288, 0.6845, 0.9617], ["Sn", 0.989, 0.8211, 0.6754], ["Sn", 0.6244, 0.691, 0.9327], ["Sn", 0.807, 0.9812, 0.6678], ["O", 0.8211, 0.3281, 0.6895], ["Ti", 0.7461, 0.1826, 0.8867], ["O", 0.4921, 0.3105, 0.7494], ["Ti", 0.0033, 0.3105, 0.9429], ["O", 0.6563, 0.3014, 0.9592], ["O", 0.7259, 0.0611, 0.6942], ["O", 0.8673, 0.8957, 0.6992], ["O", 0.0333, 0.3312, 0.7726], ["O", 0.4594, 0.2442, 0.9048], ["Sn", 0.8978, 0.9947, 0.8461], ["Ti", 0.9591, 0.8035, 0.9356], ["Ti", 0.9242, 0.6808, 0.7714], ["O", 0.8839, 0.1723, 0.6473], ["O", 0.9422, 0.8302, 0.7518], ["Ti", 0.1069, 0.3231, 0.8808], ["O", 0.3333, 0.7314, 0.8105], ["O", 0.5854, 0.0446, 0.6464], ["O", 0.2094, 0.4455, 0.8168], ["O", 0.099, 0.7064, 0.7794], ["O", 0.074, 0.2018, 0.911], ["Ti", 0.0621, 0.2359, 0.803], ["O", 0.5132, 0.7586, 0.904], ["O", 0.1472, 0.2818, 0.9612], ["O", 0.0217, 0.9218, 0.8552], ["O", 0.5648, 0.7459, 0.7951], ["O", 0.648, 0.2289, 0.8609], ["O", 0.6662, 0.8411, 0.9603], ["O", 0.8035, 0.5206, 0.753], ["O", 0.3432, 0.9728, 0.8654], ["Ti", 0.6374, 0.4746, 0.7354], ["O", 0.9864, 0.4966, 0.6481], ["Ti", 0.1524, 0.1246, 0.9382], ["O", 0.2979, 0.8312, 0.908], ["Sn", 0.585, 0.3871, 0.8771], ["O", 0.9484, 0.6527, 0.6974], ["O", 0.5161, 0.8147, 0.7034], ["Ti", 0.6687, 0.6406, 0.8214], ["O", 0.7104, 0.8167, 0.8411], ["O", 0.3218, 0.1568, 0.9585], ["O", 0.0152, 0.9851, 0.9602], ["O", 0.5223, 0.5272, 0.9583], ["O", 0.5415, 0.9453, 0.8479], ["Sn", 0.8087, 0.4946, 0.6734], ["Ti", 0.2636, 0.201, 0.7427], ["O", 0.5912, 0.1864, 0.7988], ["Ti", 0.4735, 0.6915, 0.6734], ["O", 0.8417, 0.6638, 0.6475], ["Sn", 0.4964, 0.1326, 0.7614], ["O", 0.2995, 0.3915, 0.7503], ["O", 0.0714, 0.125, 0.7422], ["O", 0.8531, 0.6813, 0.9621], ["O", 0.3229, 0.2022, 0.6479], ["O", 0.3296, 0.9661, 0.8037], ["O", 0.1469, 0.8134, 0.9624], ["O", 0.4517, 0.9179, 0.7571], ["O", 0.7875, 0.4594, 0.8912], ["O", 0.3488, 0.6907, 0.6491], ["Sn", 0.3438, 0.3731, 0.6719], ["O", 0.5073, 0.4896, 0.7972], ["Ti", 0.9657, 0.5294, 0.8897], ["Ti", 0.5151, 0.7758, 0.8314], ["O", 0.0478, 0.2094, 0.8467], ["O", 0.0906, 0.3823, 0.7087], ["O", 0.2885, 0.6176, 0.7564]]}, "definitions": "The barrier for holes is the channel's valence edge less the insulator's, and that for electrons is the insulator's conduction edge less the channel's. By our own rule, the glass's valence edge passes over one filled level for every 20 anions, which in oxides usually puts it 0.2 to 0.7 eV under the highest, and with nitrogen can put it further. Its conduction edge passes over up to as many empty levels that are spread over fewer than ten atoms.", "run_times": ["r²SCAN and HSE06 on the channel's crystal (4 atoms): 11 s on 16 vCPUs (Intel Xeon).", "melt, quench and vibrations of the glass with PET-MAD, 6 runs (105 atoms): 1,969 to 2,118 s each on 4 vCPUs (AMD EPYC).", "r²SCAN relaxation of the glass in the DFT code, 6 runs (105 atoms): 303 to 502 s each on 16 vCPUs (Intel Xeon).", "levels of the glass in the DFT code, once with HSE06 and twice with dielectric-dependent PBE0, 6 runs (105 atoms): 465 to 864 s each on 16 vCPUs (Intel Xeon).", "melt and quench of the insulator on the channel with PET-MAD, 10 runs (288 atoms): 714 to 1,967 s each on 16 vCPUs (AMD EPYC, Intel Xeon).", "r²SCAN relaxation of the stack in the DFT code, 10 runs (378 atoms): 444 to 991 s each on 16 vCPUs (Intel Xeon)."]}